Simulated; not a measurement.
{"formula": "BiScTeO6", "space_group": "P-31c", "property": "electronic permittivity and Born charges", "method": {"name": "HSE06 perturbation theory, with the ions held, on the structure from r²SCAN", "program": "dft", "known_error": "In our tests of HSE06 on 19 crystals without moments, the electronic permittivity was typically 2% from the measured one, and at worst 35% too low."}, "notes": ["The indices and the reflectance, at normal incidence, hold well below the gap and above the vibrations, and the polarisability is by Clausius and Mossotti's relation. A single permittivity is a mean over directions, and the single index and the reflectance follow from the mean electronic permittivity. The principal indices are listed lowest first, and the birefringence is their spread.", "Tensors have x along a and y in the plane of a and b, and a Born tensor is that of the atom at its site's listed position, with a row for each direction of the field.", "The structure's stability wasn't tested in HSE06.", "The values leave out spin–orbit coupling.", "The remaining notes are on the crystal's structure and ground state.", "With spin–orbit coupling a gap in r²SCAN is usually too narrow, so it needn't be nearer the real one than the gap without."], "structure": {"cell": {"a": 5.357, "c": 9.79}, "sites": [["Bi", "2b", 0, 0, 0], ["Sc", "2c", "1/3", "2/3", 0.25], ["Te", "2d", "2/3", "1/3", 0.25], ["O", "12i", 0.0244, 0.3778, 0.6401]], "relaxed_in": "r²SCAN", "starting_structure": "a calculated one from the Alexandria database"}, "values": {"electronic_permittivity": 4.45, "refractive_index": 2.11, "principal_refractive_indices": [2.078, 2.125, 2.125], "birefringence": 0.047, "reflectance_below_the_gap": 0.127, "electronic_polarisability_Å3_per_formula_unit": 15.5, "electronic_permittivity_tensor": [[4.51, 0, 0], [0, 4.51, 0], [0, 0, 4.32]], "born_charges_e": [{"site": "Bi", "mean": 5.15, "tensor": [[4.97, -0.21, 0], [0.21, 4.97, 0], [0, 0, 5.52]]}, {"site": "Sc", "mean": 3.78, "tensor": [[4.2, 0, 0], [0, 4.2, 0], [0, 0, 2.94]]}, {"site": "Te", "mean": 5.59, "tensor": [[5.79, 0, 0], [0, 5.79, 0], [0, 0, 5.2]]}, {"site": "O", "mean": -2.42, "tensor": [[-2.26, 0.05, 0.56], [-0.08, -2.72, -1.18], [0.44, -1.15, -2.28]]}]}, "ground_state": {"method": "r²SCAN", "program": "dft", "energy_above_hull_meV_per_atom": 24, "magnetic_order": "none"}, "notes_on_the_results": {"notes": ["The remaining notes are on the crystal's structure and ground state.", "Without spin–orbit coupling, a wide gap in r²SCAN of an oxide of Bi is typically within about 10% of the measured edge of absorption."]}, "run_times": {"this_property": ["HSE06 single point (18 atoms, 32 k-points): 22 s on 16 vCPUs (Intel Xeon).", "HSE06 DFPT permittivity and Born charges with their ground state (18 atoms, 32 k-points, further k-points of its own for the field's response): 81 s on 16 vCPUs (AMD EPYC).", "Together these used 27 vCPU-minutes."]}}